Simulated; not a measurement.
{"formula": "CdGeP2", "space_group": "I-42d", "property": "the electronic and static permittivities, Born charges and optical vibrations at Γ", "method": {"name": "the dielectric response, starting from the crystal as relaxed in PBEsol", "program": "our DFT code", "run_in": "PBEsol", "as_run": ["Our DFT code calculated the response to a field and the vibrations at Γ by perturbation theory in PBEsol, for the relaxed crystal. The k-mesh may be coarse for the vibrations. It wasn't refined further, since a small error in their forces would change the static permittivity by under 4%."], "by_quantity": ["birefringence: PBEsol, of the electrons alone, at long wavelengths; in size", "refractive index: PBEsol, of the electrons alone, at long wavelengths"], "in_general": "Perturbation theory gives the electronic permittivity and, except in most magnets, the Born charges. Where it can't take the ground state's functional, another stands in. Harmonic vibrations give the ions' part. Against measurements, r²SCAN's electronic permittivity was typically 5% off (HSE06's 2%), at worst 31% high or 66% low, and the top frequency 3%. Across 120 crystals, r²SCAN's static permittivity was typically 4% off below 20, and 21% above. Our DFT code gives the electrons' response and force constants. A repeat uses VASP. Our own scripts take slopes where runs give only forces or Berry phases, impose symmetry and sum rules, find the modes, and apply Gonze and Lee's formulas.", "caveats": ["In our tests r²SCAN's ε∞ was 7% above measurement in GaAs, but 29% in Cu₂O, whose band edge has d states."]}, "caution": "Some of these results are doubtful; see the notes after them.", "values": {"electronic_permittivity": 12.88, "static_permittivity": 15.1, "refractive_index": 3.589, "birefringence": 0.05, "lowest_optical_vibration_at_Γ_in_cm⁻¹": 60, "highest_vibration_at_Γ_without_the_longitudinal_shift_in_cm⁻¹": 378, "highest_vibration_at_Γ_with_the_longitudinal_shift_in_cm⁻¹": 387}, "structure": {"cell": {"a": 5.713, "c": 10.839}, "sites": [["Cd", "4a", 0, 0, 0], ["Ge", "4b", 0, 0, 0.5], ["P", "8d", 0.2798, 0.25, 0.125]], "relaxed_in": "PBEsol", "starting_structure": "a measured one from the Crystallography Open Database"}, "notes_on_the_results": {"notes": ["Our DFT code calculated the response to a field and the vibrations at Γ by perturbation theory in PBEsol, for the relaxed crystal. The k-mesh may be coarse for the vibrations. It wasn't refined further, since a small error in their forces would change the static permittivity by under 4%.", "Electronic permittivity ε∞, with the ions held: 12.76 in the plane of a and b and 13.12 along c, with a mean of 12.88. Well below the gap and above the vibrations, the mean gives a refractive index of 3.589, and the birefringence is 0.050, with the higher index for a field along c. In PBEsol, whose gaps are usually too narrow, the least direct gap is only 0.82 eV, so the index and the figures that follow from it may be too large. In our tests r²SCAN's ε∞ was 7% above measurement in GaAs, but 29% in Cu₂O, whose band edge has d states.", "Born charges in e, as means over directions: Cd +1.89 (principal values +1.64, +2.02 and +2.02), Ge +2.26, P −2.08 (principal values −2.31, −2.02 and −1.90).", "Static permittivity, with the ions free and the cell held: 15.0 in the plane of a and b and 15.2 along c, with a mean of 15.1. Of the 2.19 that the ions add to the mean, 0.61 comes from the vibration at 343 cm⁻¹ (kinetic energy 70% P and 28% Ge), 0.52 from that at 287 cm⁻¹ (82% P and 11% Cd) and 0.32 from that at 367 cm⁻¹ (77% P and 23% Ge). The lowest vibration that adds 0.1 or more is at 176 cm⁻¹ (57% Ge, 32% Cd and 11% P), and adds 0.15. The polar vibrations' mean frequency, weighted by what each adds and taken over inverse squares, is 266 cm⁻¹. That leaves out those under 115 cm⁻¹, which together add only 0.03.", "Optical vibrations at Γ, without the longitudinal shift, in cm⁻¹: 60* (×2), 83, 86*, 115* (×2), 176* (×2), 216, 286* (×2), 287*, 295, 309, 341, 343* (×2), 359, 367* (×2), 378*. Those marked * are infrared-active. The lowest one's kinetic energy is 77% Cd and 15% P, and the highest one's 80% P and 20% Ge. With the field that a long polar wave brings, the highest frequency in any direction is 387 cm⁻¹."], "on_the_method": {"caveats": ["In PBEsol, whose gaps are usually too narrow, the least direct gap is only 0.82 eV, so the index and the figures that follow from it may be too large."]}}, "run_times": {"this_calculation": ["Our DFT code, PBEsol DFPT Γ-point phonons, permittivity and Born charges with their ground state (8 atoms, 147 k-points, 256-point k-mesh for the field's response in a reduced basis): 2.0 min on 16 vCPUs (AMD EPYC).", "Our DFT code, PBEsol DFPT permittivity and Born charges with their ground state (8 atoms, 600 k-points, 3,960-point k-mesh for the field's response in a reduced basis): 11 min on 32 vCPUs (Intel Xeon).", "Together these used 6.4 vCPU-hours."]}}